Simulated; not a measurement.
{"formula": "SnRuS", "space_group": "P2_1/c", "property": "surface energy and work function", "of": {"face": "(0 0 1)", "termination": "Sn, with S at 0.28 Å beneath it as cut"}, "method": {"name": "r²SCAN on a slab", "program": "dft", "known_error": "In our r²SCAN tests, work functions were 0.2 eV too low on average and up to 0.7 (37 faces of 16 crystals), and five elements' mean surface energies within 21% of measurement; compounds' are untested."}, "notes": ["The surface stress is rough: in our test on one face of a metal, it went from 0.8 to 1.9 N/m with the mesh and the thickness.", "The cut breaks 5.2 Ru–S (2.29 Å), 5.2 Sn–Ru (2.75 Å), 2.6 Ru–Ru (2.76 Å) and 2.6 Sn–Sn (3.11 Å) bonds per nm², besides 5.2 Sn–Sn (3.46 Å) contacts, for the two new faces together.", "The slab is bare and stoichiometric. A learned potential (PET-OMat) chose its cut and starting positions, from which r²SCAN relaxed it. A reconstruction may have been missed, and no other thickness was tried.", "The values leave out spin–orbit coupling."], "values": {"surface_energy_J_per_m2": 0.98, "work_function_eV": 4.57, "tensile_surface_stress_averaged_over_directions_N_per_m": -0.3, "outer_atoms_move_out_from_slab_middle_A": {"Sn": -0.35}}, "structure": {"cell": {"a": 6.228, "b": 6.149, "c": 6.255, "beta": 108.86}, "sites": [["Sn", "4e", 0.1386, 0.13, 0.3757], ["Ru", "4e", 0.3081, 0.5206, 0.3128], ["S", "4e", 0.3549, 0.6396, 0.672]], "relaxed_in": "r²SCAN", "starting_structure": "a calculated one from the Alexandria database", "slab": {"atoms": 24, "thickness_A": 11.8, "surface_cell": {"a": 6.15, "b": 6.23, "gamma": 90.0}}}, "ground_state": {"method": "r²SCAN", "program": "dft", "energy_above_hull_meV_per_atom": 83, "magnetic_order": "none"}, "run_times": {"this_property": ["The learned potential PET-OMat, first guess at the structure, which DFT may not use (12 atoms): 12 s on 4 vCPUs (AMD EPYC).", "The learned potential PET-OMat, screening and relaxations of candidate slabs, 3 runs (at most 112 atoms): from 40 s (1 face) to 7.1 min (15 faces) on 16 vCPUs (AMD EPYC), summing to 9.0 min.", "r²SCAN relaxation in a fixed cell, 3 runs (cell with vacuum): from 47 s (24 atoms, 36 k-points, 5 steps) to 90 s (36 atoms, 25 k-points, 8 steps) on 16 vCPUs (Intel Xeon), summing to 3.2 min.", "r²SCAN single point, 6 runs: from 27 s (12 atoms, 952 k-points) to 1.9 min (36 atoms, 56 k-points, cell with vacuum) on 16 vCPUs, summing to 6.2 min.", "Together these used 4.9 vCPU-hours.", "These runs were for 3 cuts of its faces together."]}}